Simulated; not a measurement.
{"formula": "CoTaTe2", "space_group": "P2_1/c", "property": "Bader charges", "method": {"name": "r²SCAN+rVV10, with Bader's analysis of the density", "program": "our DFT code", "known_error": "In our tests on over 100 crystals, our DFT code's and VASP's mean charges of an element differed by 0.01 e in the median, and by about 0.3 e at most, in perchlorates, where our DFT code's match a calculation with all the electrons."}, "notes": ["A Bader charge is not an oxidation state: in a salt it's usually smaller, and in an alloy it also counts how the atoms share the space.", "Our own script averages the atoms' charges, and gives any maximum of the density on a bond between two like atoms of a non-metal or metalloid to those atoms.", "Electrons between the atoms, as in an electride, count as an atom's unless the density has a maximum there.", "The values leave out spin–orbit coupling.", "The remaining notes are on the crystal's structure and ground state.", "A real form can lie above another if it is made at high pressure or temperature. DFT can also misrank two forms, as r²SCAN puts rutile above anatase, and hcp Co above bcc.", "r²SCAN+rVV10 can give a metal moments that are too large, or that the real one lacks, and can choose the wrong order."], "caution": "The crystal's structure or ground state is in some doubt; see the notes after the results.", "structure": {"cell": {"a": 8.257, "b": 6.297, "c": 7.77, "beta": 115.24}, "sites": [["Co", "4e", 0.1028, 0.1518, 0.0594], ["Ta", "4e", 0.0154, 0.525, 0.8114], ["Te", "4e", 0.2276, 0.7442, 0.6453], ["Te", "4e", 0.3103, 0.25, 0.9055]], "relaxed_in": "r²SCAN+rVV10", "starting_structure": "a measured one from the Crystallography Open Database"}, "values": {"mean_charges_e": {"Co": -0.26, "Ta": 1.21, "Te": -0.47}, "mean_basin_volumes_Å3": {"Co": 12.5, "Ta": 14.7, "Te": 32.1}}, "ground_state": {"method": "r²SCAN+rVV10", "program": "our DFT code", "energy_above_hull_meV_per_atom": 83, "magnetic_order": "antiferromagnetic"}, "notes_on_the_results": {"notes": ["The remaining notes are on the crystal's structure and ground state.", "The crystal lies 83 meV per atom above another structure of this formula, one from Alexandria in space group P3m1.", "Against the structure on which the magnetic orders were first compared, the lowest one's relaxation strains the crystal by up to 1.5% and shifts atoms by up to 0.06 Å."]}, "run_times": {"this_property": ["Our DFT code, r²SCAN+rVV10 single point with Bader charges (16 atoms, 256 k-points, spin-polarised): 3.2 min on 16 vCPUs (AMD EPYC)."]}}